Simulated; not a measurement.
{"title": "Selective deposition: the packing of a layer of tBuCOOH [pivalic acid] on bare Cu(111)", "series": [{"series": "Selective deposition: a layer of tBuCOOH [pivalic acid] on each surface", "what_changes": "the surface"}, {"series": "Selective deposition: a layer of each inhibitor on bare Cu(111)", "what_changes": "the inhibitor"}], "layer": "a layer of C₅H₉O₂ from tBuCOOH, held by O–Cu bonds", "equation": "tBuCOOH → C₅H₉O₂* + ½ H₂", "notation": "A star marks what is bound to the surface.", "method": {"slab": "The slab was cut from the bulk crystal, with 4 atomic layers. The lowest 2 are held at the bulk's places. Its pattern was then repeated in a wider cell. For this record DFT relaxed all but the 54 held atoms of the slab's 108 (Cu₁₀₈), in a periodic cell of 13.08 by 13.08 Å at 120° (1.48 nm²) that is 25 Å high.", "dft": "Plane-wave PAW DFT, with a cutoff of 540 eV (around which the plane waves fade out), a 2×2 mesh of k-points shifted from Γ by 0.5 and 0.5 of a step, Gaussian smearing of 0.2 eV and a dipole correction. Each gas is one molecule in a box, at the same cutoff. Structures were converged on r²SCAN+rVV10's own forces, nearly always to 0.04 eV/Å, and to 0.1 unless a doubt says otherwise, by our optimiser, in which a learned potential only chooses the next point. Each energy is then a single point with a search for lower electronic states, magnetic ones included. The values in optB88-vdW, rev-vdW-DF2 and RPBE are such single points on r²SCAN+rVV10's structures, and not those methods' own minima or saddles. RPBE has no dispersion term, so can put a state that dispersion binds, as it does a large adsorbed molecule, far too high.", "form": "Its form is the product of a first reaction on the clean face: scission of its O–H bond. The hydrogen that it leaves on the face is taken to go as H₂, with no barrier calculated. The fragment may well go on to lose more, which this layer leaves out.", "search": "Molecules were added one at a time, from 597 starts in all, which the potential PET-MAD (PET-MAD-S 1.6, learned from r²SCAN without spin), with D3(BJ) added, relaxed and ranked. The molecules could change their sites, and evenly spaced starts were tried too. The best were also annealed from 450 K with a second learned potential. At each listed coverage DFT took a few steps from the best few of each search, and relaxed the lowest. A lower packing may exist."}, "known_errors": ["This method's transition states missed our check against measurements: r²SCAN+rVV10 put 18 of 19, mostly of small molecules on silicon and metals, lower against the gas than experiments do, and was off by 0.38 eV on average (76% of their mean size, or 3.7 decades in a rate at 250 °C), and rev-vdW-DF2 by 0.30 eV (59%). A second check judged r²SCAN+rVV10's mean errors by pass marks that we fixed beforehand. Its measurements are mostly of small molecules, and its desorptions mostly of weakly bound ones, near 200 K. The 55 free-energy barriers to desorption from metals were 22% off, mostly too high, which passes, but is no better than guessing one value for all (rev-vdW-DF2 was 30% off, mostly too low, and misses). Without Au and Ag r²SCAN+rVV10's error is 32%, which would miss. The 31 on bare oxides and graphite were 18% off, which passes (rev-vdW-DF2 was 29% off, and misses). The 20 prefactors of desorption were 1.5 decades off, mostly too high, which only just passes, but is no better than guessing one value for all. The 16 free-energy barriers to a first reaction on metals were 26% off, mostly too low, which misses (rev-vdW-DF2 was 26% off, mostly too low, and misses). The 14 free-energy barriers to a layer's decomposition on metals were 51% off, mostly too high, which misses, and is no better than guessing one value for all (rev-vdW-DF2 was 50% off, and misses). The worst was four times too high, in a perfect layer that left its fragments no free site, and 3 more layers gave no value. The 10 chances that a precursor reacts at a collision were 4.2 decades off, too high in 8, which misses, and is no better than guessing one value for all (rev-vdW-DF2 was 4.0 decades off, too high in 8, and misses). About half of those references are our estimates from the dose that saturates a face, whereas the calculation is for its best site. The 12 chances that H₂ or CH₄ reacts at a collision with a metal were 1.6 decades off, too high in 12, which passes (rev-vdW-DF2 was 1.0 decades off, too high in 10, and passes). The 43 full layers' densities were 27% off, which misses. On metals the outcome was right for 42 of 43 molecules that react on heating, and 18 of 27 that leave whole, which misses. Another 5 of its slowest cases hadn't ended. No rate was checked for a precursor of Mo, Ru or Hf, on a native oxide, or for any precursor on a layer.", "Of 30 random early layers that were searched again, twice as hard and from another seed, 28 (nine on conductors) were compared in r²SCAN+rVV10, as the other two had since been given another form. The full layer's count changed in 10 (36%), by one molecule in seven and by two in three, so its density is rough. At the same coverage the mean energy of adding moved by 0.05 eV on average (4% of its mean size), either way. The first molecule's moved by over 0.1 eV in five, and by 0.69 eV (32%) at most.", "Every molecule takes one form, that of the first on the clean face, and counts only if it lies about as close to the face as that. Later reactions, such as further bonds to the face or cross-links, are left out, as are the barriers to adding each molecule. The cell holds a whole number of molecules, so the density comes in steps of 0.67 per nm². A real layer has disorder and gaps that so small a cell can't show.", "Energies are electronic ones, extrapolated to no smearing, with no zero-point, thermal or entropy terms and no spin–orbit coupling. They hold for this slab and coverage, and the slab's size wasn't varied for this case.", "These are calculated steps on ideal slabs, and no forecast of whether or where a film grows, even where the methods agree. A rule that we built on such steps called 22 of 50 published cases of selective deposition rightly (44%), where always saying “no selectivity” gets 25."], "coverages": {"about": "An energy of adding is the equation's, for each molecule that was added since the row before, and is negative where that is favourable. Heights are those of each molecule's top atom above the clean face's four highest heavy atoms. The hidden share and the widest opening (a circle's diameter) are of the molecules' van der Waals spheres, seen from straight above. The spacing is the mean distance to the nearest molecule's foot. Charges are Bader's, for each molecule's largest fragment. All but the energies are r²SCAN+rVV10's.", "in_order": [{"molecules": 0, "per_nm2": 0.0, "dipole_e_Å": 0.01, "work_function_eV": 4.95}, {"molecules": 1, "per_nm2": 0.7, "energy_of_adding_eV": {"r²SCAN+rVV10": -0.93, "rev-vdW-DF2": -0.63, "optB88-vdW": -0.78, "RPBE": 0.2}, "bonds_to_the_face": {"O–Cu": {"for_each_molecule": 2.0, "mean_Å": 1.96}}, "heights_Å": [5.8], "spacing_Å": 13.1, "hidden_share": 0.2, "widest_opening_Å": 9.2, "charge_e": -0.64, "dipole_e_Å": 0.27, "work_function_eV": 4.63}, {"molecules": 2, "per_nm2": 1.3, "bonds_to_the_face": {"O–Cu": {"for_each_molecule": 2.0, "mean_Å": 1.96}}, "heights_Å": [5.6, 5.8], "spacing_Å": 4.0, "hidden_share": 0.38, "widest_opening_Å": 6.9, "charge_e": -0.66, "dipole_e_Å": 0.45, "work_function_eV": 4.42}, {"molecules": 3, "per_nm2": 2.0, "bonds_to_the_face": {"O–Cu": {"for_each_molecule": 2.0, "mean_Å": 1.97}}, "heights_Å": [5.6, 5.8, 5.8], "spacing_Å": 4.2, "hidden_share": 0.57, "widest_opening_Å": 6.5, "charge_e": -0.66, "dipole_e_Å": 0.58, "work_function_eV": 4.24}, {"molecules": 4, "per_nm2": 2.7, "bonds_to_the_face": {"O–Cu": {"for_each_molecule": 2.0, "mean_Å": 1.97}}, "heights_Å": [5.6, 5.6, 5.6, 5.9], "spacing_Å": 4.5, "hidden_share": 0.76, "widest_opening_Å": 2.5, "charge_e": -0.66, "dipole_e_Å": 0.67, "work_function_eV": 4.14}, {"molecules": 5, "per_nm2": 3.4, "is": "the full layer", "bonds_to_the_face": {"O–Cu": {"for_each_molecule": 2.0, "mean_Å": 1.98}}, "heights_Å": [5.6, 5.7, 5.7, 5.8, 5.9], "spacing_Å": 4.0, "hidden_share": 0.88, "widest_opening_Å": 1.9, "charge_e": -0.66, "dipole_e_Å": 0.72, "work_function_eV": 4.08}, {"molecules": 6, "per_nm2": 4.0, "is": "one more than the full layer", "bonds_to_the_face": {"O–Cu": {"for_each_molecule": 2.0, "mean_Å": 1.99}}, "heights_Å": [5.5, 5.5, 5.6, 5.6, 5.7, 5.7], "spacing_Å": 4.0, "hidden_share": 0.95, "widest_opening_Å": 2.3, "charge_e": -0.66, "dipole_e_Å": 0.78, "work_function_eV": 4.0}]}, "full_layer": {"criterion": "By our own criterion the layer is full once further molecules would each gain over 0.6 eV less than the first, on average. That is, roughly and within bounds of our own, how much more weakly a molecule could bind and still be taken up and stay at 200 °C.", "molecules": 5, "per_nm2": 3.4, "count_by_each_method_among_the_listed_coverages": {"r²SCAN+rVV10": 5, "rev-vdW-DF2": 5, "optB88-vdW": 5, "RPBE": 4}}, "values": [{"quantity": "the energy of adding the first molecule", "eV": {"r²SCAN+rVV10": -0.93, "rev-vdW-DF2": -0.63, "optB88-vdW": -0.78, "RPBE": 0.2}, "agreement": "The slab's 3 methods with dispersion agree on the sign, and span 0.30 eV, or 32% of r²SCAN+rVV10's value. RPBE, without dispersion, has the opposite sign to r²SCAN+rVV10."}, {"quantity": "the mean energy of adding a molecule, up to the full layer", "eV": {"r²SCAN+rVV10": -1.0, "rev-vdW-DF2": -0.67, "optB88-vdW": -0.89, "RPBE": 0.67}, "agreement": "The slab's 3 methods with dispersion agree on the sign, and span 0.33 eV, or 33% of r²SCAN+rVV10's value. RPBE, without dispersion, has the opposite sign to r²SCAN+rVV10."}], "notes": ["On a 3×3 mesh of k-points, r²SCAN+rVV10 moves the first molecule's energy by -0.01 eV (1%).", "On a 3×3 mesh of k-points, r²SCAN+rVV10 moves the full layer's mean energy by -0.02 eV (2%)."], "structure": {"about": "The full layer as r²SCAN+rVV10 relaxed it, in Å, without the hydrogens on carbon. The vacuum lies along +z.", "cell_in_the_plane": [[13.08, 0.0], [-6.54, 11.33]], "molecules": ["C 2.53 -0.47 15.93; C 2.13 1.00 16.12; C 3.24 1.80 16.79; C 0.85 1.09 16.96; C 1.90 1.49 14.69; O 2.85 2.10 14.12; O 0.82 1.14 14.14", "C 1.66 10.72 16.04; C 0.35 9.93 16.21; C -0.69 10.81 16.90; C 0.57 8.66 17.02; C -0.06 9.58 14.77; O -1.03 10.20 14.24; O 0.67 8.74 14.18", "C 7.93 4.95 15.70; C 6.88 3.89 16.08; C 5.72 4.54 16.81; C 7.55 2.82 16.95; C 6.45 3.33 14.72; O 5.45 3.86 14.16; O 7.21 2.47 14.18", "C 5.17 9.87 15.46; C 5.33 8.41 15.91; C 4.00 7.90 16.44; C 6.42 8.30 16.97; C 5.75 7.66 14.64; O 4.91 6.90 14.09; O 6.89 7.93 14.16", "C -1.61 6.00 15.55; C -0.90 4.69 15.96; C -1.82 3.87 16.85; C 0.40 5.04 16.67; C -0.63 3.97 14.64; O -1.58 3.32 14.11; O 0.50 4.16 14.10"], "atoms_of_the_face_that_they_are_bonded_to": "Cu -1.51 2.52 12.25; Cu 0.72 3.78 12.18; Cu 0.68 1.20 12.18; Cu 2.90 2.48 12.20; Cu 5.10 3.76 12.22; Cu 7.29 2.45 12.21; Cu -1.45 10.04 12.28; Cu 0.73 8.75 12.21; Cu 5.08 6.30 12.20; Cu 7.29 7.55 12.24"}, "run_times": ["search for a layer's packing with the learned potential PET-MAD and D3(BJ), 7 runs (124 to 220 atoms): 298 to 1,091 s each on 32 vCPUs (AMD EPYC, Intel Xeon).", "r²SCAN+rVV10 relaxation, with the learned potential PET-MAD choosing the steps, 3 runs (108 to 172 atoms): 172 to 333 s each on 16 vCPUs (AMD EPYC).", "r²SCAN+rVV10 single point, with a search for lower electronic states, 9 runs (108 to 204 atoms): 1,032 to 1,943 s each on 16 vCPUs (AMD EPYC, Intel Xeon).", "anneals by molecular dynamics, and relaxations with a learned potential, and not DFT, 6 runs (124 to 204 atoms): 147 to 190 s each on one shared H100.", "r²SCAN+rVV10 start of a relaxation, with the learned potential PET-MAD choosing the steps, 29 runs (124 to 204 atoms): 181 to 687 s each on 16 vCPUs (AMD EPYC, Intel Xeon).", "r²SCAN+rVV10 relaxation of a molecule in the DFT code, with the learned potential PET-MAD choosing the steps, 2 runs (2 to 17 atoms): 11 to 28 s each on 8 vCPUs (AMD EPYC).", "r²SCAN+rVV10 single point of a molecule in the DFT code, with a search for lower electronic states, 2 runs (2 to 17 atoms): 20 to 29 s each on 8 vCPUs (AMD EPYC).", "search for a layer's weakest molecule with the learned potential PET-MAD and D3(BJ) (188 atoms): 96 s on 16 vCPUs (Intel Xeon).", "rev-vdW-DF2 single point, with a search for lower electronic states, 8 runs (108 to 204 atoms): 419 to 835 s each on 16 vCPUs (AMD EPYC, Intel Xeon).", "optB88-vdW single point, with a search for lower electronic states, 8 runs (108 to 204 atoms): 594 to 949 s each on 16 vCPUs (AMD EPYC, Intel Xeon).", "RPBE single point, with a search for lower electronic states, 8 runs (108 to 204 atoms): 461 to 894 s each on 16 vCPUs (AMD EPYC).", "rev-vdW-DF2 single point of a molecule in the DFT code, with a search for lower electronic states, 2 runs (2 to 17 atoms): 18 to 24 s each on 8 vCPUs (AMD EPYC).", "optB88-vdW single point of a molecule in the DFT code, with a search for lower electronic states, 2 runs (2 to 17 atoms): 16 to 24 s each on 8 vCPUs (AMD EPYC).", "RPBE single point of a molecule in the DFT code, with a search for lower electronic states, 2 runs (2 to 17 atoms): 9 to 20 s each on 8 vCPUs (AMD EPYC).", "r²SCAN+rVV10 single point, with a search for lower electronic states, 3 runs (108 to 188 atoms): 793 to 1,205 s each on 32 vCPUs (AMD EPYC)."]}